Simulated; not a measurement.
{"material": "P4₂/n Hf₃Ge(110) on P4₂/mnm RuO₂(100)", "family": "joints between two conductors", "design": {"substrate": "RuO2", "film": "Hf3Ge", "fit": 1}, "method": "One abrupt interface between two stoichiometric slabs in vacuum, at 0 K, with the film strained to the substrate. Indices are on the axes of each space group's standard setting. Each crystal was relaxed beforehand in r²SCAN+rVV10 in VASP. The learned potential PET-MAD ranked its faces and endings, and with D3 chose the arrangement, and but for magnetic metals and some other magnets set the film's thinning and inner displacements and each slab's far face, which DFT holds as they are. r²SCAN+rVV10 in our DFT code (PAW, 480 eV, dipole correction) relaxed up to 6 Å on each side of the interface, and the same atoms of each slab alone, for up to three pairs of endings. The values are those of the pair with the highest work of separation less the cost of its two cuts, which is the potential's less what the bare slabs gain in DFT.", "check_against_measurements": {"summary": "The works were compared with published values for 30 pairs. The 6 pairs of solid elements, whose values rest on estimated surface energies, were 0.27 J/m² off (root mean square), but the 24 of a metal on a carbide, nitride or boride, mostly measured as liquid drops and then raised by 28% (the median by which the solid metals' calculated surface energies exceed their liquids' measured surface tensions), were 1.3 J/m² too high on average, and their differences hardly beat predicting none (1.15 against 1.26 J/m²). The work functions of 41 faces, nearly all of elements, were 0.31 eV off, and 0.11 eV too low on average. Works between other compounds, and the distance, are unchecked. About a fifth of the library was added after this comparison: most of its magnets, ordered alloys and semimetals, every crystal of over 24 atoms, and those with Pr, Nd or a noble gas.", "properties": {"work of separation": {"bar": "missed, with an error in a change of 1.18 J/m², against a bar of 0.45 and 1.44 for predicting no change", "least_change_taken_as_resolved": "1.45 J/m²"}, "contact potential": {"bar": "missed, with an error in a change of 0.41 eV, against a bar of 0.30 and 0.82 for predicting no change", "least_change_taken_as_resolved": "0.45 eV"}}}, "warnings": ["Only those faces of Hf₃Ge that have small cells were tried, so it may have one of lower energy.", "Nothing tests how far the two crystals would react in time, or whether this interface could be grown. Other faces, endings or oxygen contents can give very different values."], "caution": "Some of these results are doubtful; see the notes after them.", "substrate": {"formula": "RuO2", "space_group": "P4_2/mnm", "lattice_lengths_A": [4.469, 4.469, 3.11], "face": "(100)", "cells_in_the_ending": 1, "outer_planes_before_relaxing": "O, Ru at 0.9 Å, O at 1.7 Å, O at 2.2 Å", "on_the_relaxed_bare_face": "each element's outermost atom lies at a depth of 0.0 Å for O and 0.9 Å for Ru", "bare_work_function_eV": 5.8}, "film": {"formula": "Hf3Ge", "space_group": "P4_2/n", "lattice_lengths_A": [10.888, 10.888, 5.394], "face": "(110)", "cells_in_the_ending": 1, "outer_planes_before_relaxing": "Hf₄, Hf₄ at 0.5 Å, Hf₂ at 1.7 Å, Ge₂ at 2.2 Å", "on_the_relaxed_bare_face": "each element's outermost atom lies at a depth of 0.0 Å for Hf and 2.3 Å for Ge", "note": "The lattice lengths are the unstrained crystal's, and the bare levels the strained film's.", "bare_work_function_eV": 3.92}, "fit": "1 cell of Hf₃Ge(110) on 6 of RuO₂(100), with [001] along [01-1], in 83.4 Å² and 172 atoms; the film is strained by +1.2% and −0.8% in the plane and +0.0% along its normal", "values": {"work_of_separation_J_per_m2": 6.3, "shortest_distance_across_A": 1.99, "contact_potential_eV": -1.88}, "standard_errors": {}, "definitions": {"work_of_separation_J_per_m2": "The energy to part the interface into two relaxed slabs, with the film still strained.", "shortest_distance_across_A": "The shortest distance between an atom of the substrate and one of the film.", "contact_potential_eV": "The film's work function less the substrate's, on the bare faces that join."}, "search": ["the learned potential PET-MAD, with D3's dispersion, relaxed 48 placings of 3 pairs of endings, and has a work of separation of 6.17 J/m² for this one", "RuO₂ ends, before relaxing and in one cell of its face, in O, Ru at 0.9 Å, O at 1.7 Å, O at 2.2 Å", "Hf₃Ge ends, before relaxing and in one cell of its face, in Hf₄, Hf₄ at 0.5 Å, Hf₂ at 1.7 Å, Ge₂ at 2.2 Å"], "other_endings": ["in the same DFT with Hf₃Ge ending in Hf₂, Ge₂ at 0.5 Å, Hf₂Ge₂ at 1.1 Å, Hf₄ at 1.6 Å, which ranks 0.83 J/m² behind: contact potential −2.12 eV and work of separation 5.48 J/m², with a bare work function of 3.68 eV for Hf₃Ge and Hf–O nearest across (its joined cell's furthest atom, of O, moved 1.89 Å; less sure, for a rearranged joined cell and the start of a reaction or of mixing)"], "bonding": "shortest distance across 1.99 Å (Hf–O, the film's atom first); contacts within 1.17 times their covalent radii and 0.7 Å of both atoms' shortest: Hf–O 25.2 per nm² at 1.99–2.24 Å, Hf–Ru 9.6 per nm² at 2.46–3.55 Å", "structure": {"cell_A": [[3.11, 4.469, 0.0], [-12.441, 8.937, 0.0], [0.0, 0.0, 40.96]], "symbols": "O Ru O O Ru O O Ru O O Ru O O Ru O O Ru O O Ru O O Ru O O Ru O O Ru O O Ru O O Ru O O Ru O O Ru O O Ru O O Ru O O Ru O O Ru O O Ru O O Ru O O Ru O O Ru O O Ru O O Ru O O Ru O O Ru O O Ru O O Ru O O Ru O O Ru O O Ru O O Ru O O Ru O O Ru O O Ru O O Ru O Hf Hf Ge Ge Hf Hf Ge Ge Hf Hf Hf Hf Hf Hf Hf Hf Ge Ge Hf Hf Ge Ge Hf Hf Hf Hf Hf Hf Hf Hf Hf Hf Hf Hf Ge Ge Hf Hf Ge Ge Hf Hf Hf Hf Hf Hf Hf Hf Ge Ge Hf Hf Ge Ge Hf Hf Hf Hf Hf Hf Hf Hf Hf Hf", "substrate_atoms": 108, "positions_from_the_learned_potential_A": [[-9.33, 10.53, 6.53], [-7.78, 11.09, 7.46], [-9.33, 12.07, 8.3], [-7.78, 9.81, 8.83], [-9.33, 8.94, 9.7], [-10.89, 8.07, 10.57], [-9.33, 10.31, 11.08], [-7.78, 11.17, 11.94], [-9.33, 12.04, 12.81], [-7.78, 9.81, 13.31], [-9.34, 8.93, 14.17], [-10.88, 8.06, 15.04], [-9.33, 10.29, 15.56], [-7.8, 11.18, 16.43], [-9.33, 12.09, 17.23], [-7.99, 10.0, 18.13], [-9.73, 8.83, 18.69], [-10.03, 7.29, 20.08], [-6.22, 6.06, 6.53], [-4.67, 6.63, 7.46], [-6.22, 7.6, 8.3], [-4.67, 5.34, 8.83], [-6.22, 4.47, 9.7], [-4.66, 8.07, 10.57], [-6.22, 5.84, 11.08], [-4.67, 6.7, 11.94], [-6.22, 7.57, 12.81], [-4.67, 5.34, 13.31], [-6.21, 4.47, 14.16], [-4.65, 8.09, 14.99], [-6.22, 5.84, 15.51], [-4.68, 6.78, 16.36], [-6.23, 7.66, 17.08], [-4.83, 5.54, 17.85], [-3.0, 8.83, 18.88], [-4.67, 7.77, 19.63], [-6.22, 10.53, 6.53], [-7.78, 6.63, 7.46], [-9.33, 7.6, 8.3], [-4.67, 9.81, 8.83], [-6.22, 8.94, 9.7], [-7.78, 8.07, 10.57], [-6.22, 10.31, 11.08], [-7.78, 6.7, 11.94], [-9.33, 7.57, 12.81], [-4.67, 9.81, 13.31], [-6.23, 8.94, 14.17], [-7.8, 8.05, 14.99], [-6.24, 10.25, 15.59], [-7.76, 6.72, 16.36], [-9.32, 7.5, 17.29], [-4.56, 9.94, 18.04], [-6.36, 8.88, 18.6], [-7.87, 8.17, 19.7], [-3.11, 6.06, 6.53], [-1.56, 6.63, 7.46], [-3.11, 7.6, 8.3], [-1.55, 5.34, 8.83], [-3.11, 4.47, 9.7], [-4.66, 3.6, 10.57], [-3.11, 5.84, 11.08], [-1.56, 6.7, 11.94], [-3.11, 7.57, 12.81], [-1.56, 5.34, 13.31], [-3.11, 4.46, 14.19], [-4.67, 3.59, 15.06], [-3.1, 5.82, 15.59], [-1.57, 6.71, 16.46], [-3.12, 7.63, 17.29], [-1.55, 5.33, 17.98], [-3.4, 4.62, 18.51], [-1.93, 7.15, 19.85], [-0.0, 1.59, 6.53], [-10.89, 11.09, 7.46], [0.0, 3.13, 8.3], [-10.89, 9.81, 8.83], [0.0, 0.01, 9.7], [1.56, 3.6, 10.57], [0.0, 1.37, 11.08], [1.56, 2.23, 11.94], [-0.0, 3.1, 12.81], [-10.89, 9.81, 13.31], [0.0, 0.01, 14.18], [1.56, 3.62, 15.01], [-0.03, 1.38, 15.57], [1.56, 2.28, 16.38], [0.05, 3.19, 17.27], [-10.97, 9.92, 17.82], [-12.32, 8.95, 18.84], [-9.39, 11.92, 20.32], [-0.0, 6.06, 6.53], [-1.56, 2.16, 7.46], [-3.11, 3.13, 8.3], [1.56, 5.34, 8.83], [0.0, 4.47, 9.7], [-1.55, 3.6, 10.57], [0.0, 5.84, 11.08], [-1.56, 2.23, 11.94], [-3.11, 3.1, 12.81], [1.56, 5.34, 13.31], [0.0, 4.48, 14.19], [-1.56, 3.6, 15.03], [0.01, 5.83, 15.63], [-1.55, 2.33, 16.46], [-3.15, 3.15, 17.29], [-1.26, 1.38, 18.32], [0.7, 4.32, 18.6], [-2.2, 3.43, 19.78], [1.81, 3.1, 34.42], [-6.07, 5.19, 34.43], [-7.96, 11.81, 34.2], [-1.86, 7.2, 34.21], [-9.25, 9.34, 33.6], [-3.1, 4.78, 33.59], [-0.81, 3.27, 33.62], [-7.11, 7.62, 33.63], [0.26, 5.8, 33.2], [-5.99, 10.22, 33.21], [0.21, 0.8, 32.98], [-4.45, 7.49, 32.98], [1.32, 3.3, 31.49], [-6.42, 5.58, 31.5], [-8.15, 11.62, 31.4], [-1.74, 7.43, 31.4], [-10.18, 9.68, 31.02], [-3.73, 5.55, 31.01], [-1.73, 3.65, 31.0], [-7.75, 8.38, 31.0], [0.12, 5.64, 30.42], [-5.88, 10.43, 30.41], [-0.24, 0.92, 29.86], [-4.73, 7.88, 29.87], [-9.98, 8.07, 28.69], [-2.18, 5.89, 28.69], [-9.8, 11.13, 28.62], [-4.96, 4.66, 28.63], [-7.31, 6.39, 28.24], [0.3, 3.92, 28.23], [-7.12, 9.44, 28.16], [-2.49, 2.68, 28.17], [-4.43, 7.66, 26.97], [0.06, 0.72, 26.97], [-1.68, 7.42, 26.46], [-8.13, 11.57, 26.47], [-2.95, 4.94, 25.88], [-9.36, 9.15, 25.88], [-6.92, 7.83, 25.83], [-0.93, 3.04, 25.84], [-5.87, 10.36, 25.45], [0.18, 5.65, 25.42], [-6.0, 5.29, 25.43], [1.73, 3.02, 25.28], [-4.94, 7.74, 23.81], [-0.26, 1.08, 23.61], [-1.88, 7.21, 23.75], [-8.0, 11.9, 23.83], [-3.9, 5.26, 23.38], [-9.95, 10.06, 23.26], [-8.04, 8.01, 23.33], [-1.45, 3.95, 23.26], [-6.22, 10.09, 22.67], [0.31, 6.01, 22.54], [-6.44, 5.34, 22.34], [1.47, 3.45, 21.53], [-3.85, 3.81, 21.02], [-8.21, 10.21, 20.32], [-3.54, 6.82, 21.09], [-11.06, 8.79, 21.13], [-1.02, 1.94, 20.38], [-6.17, 8.0, 21.02], [-1.16, 5.2, 20.0], [-8.23, 6.19, 19.88]], "relaxed_positions_A": [[-9.33, 10.53, 6.53], [-7.78, 11.09, 7.46], [-9.33, 12.07, 8.3], [-7.78, 9.81, 8.83], [-9.33, 8.94, 9.7], [-10.89, 8.07, 10.57], [-9.33, 10.31, 11.08], [-7.78, 11.17, 11.94], [-9.33, 12.04, 12.81], [-7.78, 9.81, 13.31], [-9.34, 8.93, 14.17], [-10.88, 8.05, 15.03], [-9.31, 10.28, 15.55], [-7.8, 11.19, 16.43], [-9.32, 12.12, 17.21], [-7.95, 10.06, 18.13], [-9.63, 8.85, 18.72], [-10.04, 7.35, 20.06], [-6.22, 6.06, 6.53], [-4.67, 6.63, 7.46], [-6.22, 7.6, 8.3], [-4.67, 5.34, 8.83], [-6.22, 4.47, 9.7], [-4.66, 8.07, 10.57], [-6.22, 5.84, 11.08], [-4.67, 6.7, 11.94], [-6.22, 7.57, 12.81], [-4.67, 5.34, 13.31], [-6.21, 4.46, 14.16], [-4.65, 8.08, 14.99], [-6.22, 5.84, 15.49], [-4.69, 6.77, 16.35], [-6.23, 7.68, 17.06], [-4.84, 5.52, 17.83], [-3.02, 8.84, 18.88], [-4.64, 7.7, 19.56], [-6.22, 10.53, 6.53], [-7.78, 6.63, 7.46], [-9.33, 7.6, 8.3], [-4.67, 9.81, 8.83], [-6.22, 8.94, 9.7], [-7.78, 8.07, 10.57], [-6.22, 10.31, 11.08], [-7.78, 6.7, 11.94], [-9.33, 7.57, 12.81], [-4.67, 9.81, 13.31], [-6.22, 8.94, 14.17], [-7.79, 8.04, 14.99], [-6.24, 10.26, 15.59], [-7.75, 6.72, 16.34], [-9.29, 7.51, 17.23], [-4.53, 9.98, 18.05], [-6.29, 8.93, 18.6], [-7.84, 8.19, 19.62], [-3.11, 6.06, 6.53], [-1.56, 6.63, 7.46], [-3.11, 7.6, 8.3], [-1.55, 5.34, 8.83], [-3.11, 4.47, 9.7], [-4.66, 3.6, 10.57], [-3.11, 5.84, 11.08], [-1.56, 6.7, 11.94], [-3.11, 7.57, 12.81], [-1.56, 5.34, 13.31], [-3.11, 4.46, 14.18], [-4.67, 3.59, 15.06], [-3.12, 5.82, 15.57], [-1.59, 6.7, 16.45], [-3.14, 7.63, 17.26], [-1.65, 5.38, 17.94], [-3.43, 4.55, 18.49], [-1.85, 7.17, 19.8], [-0.0, 1.59, 6.53], [-10.89, 11.09, 7.46], [0.0, 3.13, 8.3], [-10.89, 9.81, 8.83], [0.0, 0.01, 9.7], [1.56, 3.6, 10.57], [0.0, 1.37, 11.08], [1.56, 2.23, 11.94], [0.0, 3.1, 12.81], [-10.89, 9.81, 13.31], [0.0, 0.0, 14.18], [1.56, 3.6, 15.03], [-0.02, 1.37, 15.58], [1.59, 2.26, 16.39], [0.04, 3.16, 17.27], [-10.92, 9.91, 17.85], [-12.3, 8.99, 18.85], [-9.38, 11.93, 20.27], [-0.0, 6.06, 6.53], [-1.56, 2.16, 7.46], [-3.11, 3.13, 8.3], [1.56, 5.34, 8.83], [0.0, 4.47, 9.7], [-1.55, 3.6, 10.57], [0.0, 5.84, 11.08], [-1.56, 2.23, 11.94], [-3.11, 3.1, 12.81], [1.56, 5.34, 13.31], [-0.0, 4.47, 14.19], [-1.58, 3.59, 15.03], [-0.0, 5.8, 15.61], [-1.55, 2.29, 16.43], [-3.13, 3.1, 17.27], [-1.27, 1.36, 18.29], [0.76, 4.25, 18.59], [-2.16, 3.43, 19.69], [1.82, 3.11, 34.39], [-6.06, 5.2, 34.4], [-7.95, 11.82, 34.18], [-1.85, 7.21, 34.18], [-9.24, 9.36, 33.57], [-3.09, 4.79, 33.56], [-0.8, 3.28, 33.6], [-7.1, 7.63, 33.6], [0.27, 5.82, 33.18], [-5.98, 10.23, 33.18], [0.22, 0.81, 32.95], [-4.44, 7.51, 32.95], [1.33, 3.31, 31.46], [-6.41, 5.59, 31.48], [-8.14, 11.64, 31.38], [-1.73, 7.44, 31.37], [-10.17, 9.7, 30.99], [-3.72, 5.56, 30.98], [-1.72, 3.67, 30.97], [-7.74, 8.39, 30.97], [0.13, 5.65, 30.39], [-5.87, 10.44, 30.38], [-0.23, 0.94, 29.83], [-4.72, 7.89, 29.84], [-9.97, 8.09, 28.67], [-2.17, 5.91, 28.66], [-9.79, 11.14, 28.59], [-4.95, 4.68, 28.6], [-7.3, 6.41, 28.21], [0.31, 3.94, 28.2], [-7.11, 9.46, 28.14], [-2.48, 2.7, 28.14], [-4.42, 7.67, 26.94], [0.07, 0.73, 26.94], [-1.67, 7.43, 26.44], [-8.12, 11.58, 26.44], [-2.94, 4.95, 25.85], [-9.35, 9.16, 25.85], [-6.91, 7.84, 25.8], [-0.92, 3.05, 25.81], [-5.87, 10.38, 25.4], [0.21, 5.66, 25.36], [-5.99, 5.29, 25.38], [1.76, 3.03, 25.3], [-4.92, 7.74, 23.83], [-0.24, 1.1, 23.61], [-1.87, 7.23, 23.71], [-7.96, 11.9, 23.79], [-3.89, 5.27, 23.34], [-9.93, 10.11, 23.22], [-8.02, 8.06, 23.29], [-1.43, 3.94, 23.23], [-6.17, 10.11, 22.62], [0.33, 6.02, 22.47], [-6.41, 5.3, 22.29], [1.5, 3.43, 21.5], [-3.78, 3.8, 21.0], [-8.18, 10.22, 20.35], [-3.49, 6.84, 20.99], [-11.07, 8.82, 21.13], [-1.03, 1.93, 20.36], [-6.12, 8.01, 20.97], [-1.09, 5.19, 19.92], [-8.24, 6.22, 19.89]], "largest_force_eV_per_A": 0.074}, "notes_on_the_results": {"warnings": ["The joined cell has rearranged, moving an atom of O in RuO₂ by 1.8 Å, and another search could end elsewhere.", "The crystals have begun to react or mix, and the values include that. These atoms have lost at least half of their shortest bonds to their own crystal, and are bonded to the other: 4 O of RuO₂ (from Ru to Hf) and 1 Ru of RuO₂ (from O to Hf)."]}, "run_times": ["structure search with the learned potential PET-MAD and D3 (172 atoms): 621 s on 16 vCPUs (AMD EPYC).", "r²SCAN+rVV10 relaxation of a slab in our DFT code, 5 runs (64 to 172 atoms): 115 to 1,604 s each on 16 vCPUs (AMD EPYC, Intel Xeon).", "r²SCAN+rVV10 single point of a slab in our DFT code, 5 runs (64 to 172 atoms): 91 to 524 s each on 16 vCPUs (AMD EPYC, Intel Xeon)."]}